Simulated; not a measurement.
{"formula": "FeP4", "space_group": "C2/c", "property": "elastic stiffness", "method": {"name": "r²SCAN, from the stresses under strains of about 1% with the atoms relaxed, at 0 K", "program": "dft", "known_error": "In our tests of r²SCAN on semiconductors and insulators without moments, the bulk modulus was typically 6% from the measured one (167 crystals), and the shear modulus 4%, mostly too high (57)."}, "notes": ["The constants are the independent ones, in Voigt's notation, with x along a and y in the plane of a and b.", "The first three moduli are a polycrystal's, as Hill's means of Reuss's and Voigt's bounds, and they give the sound speeds and the Debye temperature. The hydrostatic bulk modulus is a single crystal's, in the limit of zero pressure. The minimum conductivity is Cahill's estimate of what vibrations alone would carry in the same solid fully disordered, at high temperature, and isn't the crystal's.", "An elastically stable crystal can still have unstable vibrations.", "The remaining notes are on the crystal's structure and ground state.", "The gap in r²SCAN is typically 20 to 30% too narrow, by our tests."], "structure": {"cell": {"a": 5.044, "b": 10.38, "c": 11.067, "beta": 91.23}, "sites": [["Fe", "4c", 0.25, 0.25, 0], ["Fe", "4e", 0, 0.576, 0.25], ["P", "8f", 0.0395, 0.407, 0.5498], ["P", "8f", 0.0605, 0.1032, 0.5241], ["P", "8f", 0.2009, 0.0721, 0.7161], ["P", "8f", 0.201, 0.2326, 0.2075]], "relaxed_in": "r²SCAN", "starting_structure": "a measured one from the Crystallography Open Database"}, "values": {"bulk_modulus_GPa": 147, "shear_modulus_GPa": 126, "young_modulus_GPa": 294, "poisson_ratio": 0.17, "elastically_stable": true, "elastic_constants_GPa": {"C11": 342, "C12": 85.7, "C13": 41.7, "C22": 311, "C23": 40.7, "C33": 333, "C44": 93.6, "C55": 111, "C66": 175, "C15": -9.3, "C25": 19.3, "C35": -11.4, "C46": 14.6}, "density_g_per_cm3": 4.12, "hydrostatic_bulk_modulus_GPa": 146, "bulk_modulus_bounds_GPa": [146, 147], "shear_modulus_bounds_GPa": [122, 131], "universal_anisotropy_index": 0.34, "bulk_over_shear_modulus": 1.16, "young_moduli_along_x_y_z_GPa": [314, 282, 323], "linear_compressibilities_along_x_y_z_per_TPa": [2.04, 2.33, 2.47], "longitudinal_sound_speed_km_per_s": 8.74, "transverse_sound_speed_km_per_s": 5.54, "mean_sound_speed_km_per_s": 6.09, "debye_temperature_K": 744, "minimum_lattice_thermal_conductivity_W_per_m_K": 1.9}, "measured": ["Measured on FeP4 (monoclinic, P21/c): density 4.133 g/cm³.", "Measured on FeP4 (monoclinic, P21/c): density 4.13 g/cm³ (298 K, X-ray density)."], "ground_state": {"method": "r²SCAN", "program": "dft", "energy_above_hull_meV_per_atom": 0, "magnetic_order": "none"}, "run_times": {"this_property": ["r²SCAN relaxation in a fixed cell for the elastic constants, 8 runs (20 atoms, 80 k-points): from 14 s to 22 s (both of those: 4 steps) on 16 vCPUs (AMD EPYC), summing to 2.3 min."]}}